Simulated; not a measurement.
{"formula": "Ag2HgSnSe4", "space_group": "Pmn2_1", "property": "dilute substitutional solute", "of": {"solute": "Al"}, "method": {"name": "r²SCAN+rVV10 supercell, relaxed in a fixed cell and corrected for its strain", "program": "dft", "known_error": "In pure non-magnetic metals, plain r²SCAN missed 22 measured heats of solution by 0.13 eV on average and up to 0.5, 32 changes of volume by 0.6 Å³ and up to 3.8, with transition metals' the worst, and 18 bindings with a vacancy by 0.07 eV and up to 0.2, and all three heats at saturation were 0.3 to 0.7 eV too high; no compound was checked."}, "notes": ["An element's sites are numbered in the order in which the structure lists them.", "The values leave out spin–orbit coupling.", "The remaining notes are on the crystal's structure and ground state.", "r²SCAN+rVV10 puts Cu's and Ag's filled d levels too high, so such a compound's gap is typically 0.6 to 1.1 eV too narrow, and can close."], "caution": "Some of these results are doubtful; see the notes after them.", "structure": {"cell": {"a": 8.386, "b": 7.45, "c": 7.073}, "sites": [["Ag", "4b", 0.2438, 0.1794, 0], ["Hg", "2a", 0, 0.3518, 0.4695], ["Sn", "2a", 0, 0.6678, 0.9791], ["Se", "2a", 0, 0.3489, 0.8529], ["Se", "2a", 0, 0.6828, 0.3408], ["Se", "4b", 0.2554, 0.1562, 0.3665]], "relaxed_in": "r²SCAN+rVV10", "starting_structure": "a measured one from the Crystallography Open Database"}, "values": {"heat_of_solution_from_its_element_eV": null, "heat_of_solution_at_saturation_eV": null, "change_of_volume_Å3_per_solute_atom": null}, "ground_state": {"method": "r²SCAN+rVV10", "program": "dft", "energy_above_hull_meV_per_atom": 14, "magnetic_order": "none"}, "notes_on_the_results": {"notes": ["One atom of Al took the place of one of Sn or Hg or Ag or Se in a supercell of 48 atoms that repeats every 10.3 Å, and the atoms were relaxed in the fixed cell. Each of six unlike sites was calculated.", "With the Al on Hg, a check fails. It seems to shift the Fermi level of so small a supercell, which can make its energy far too high. So the numbers below are only as calculated, and none counts as a value.", "Its heat of solution on Sn is −2.19 eV, counted from fcc Al (space group Fm-3m), so dissolving it gives off heat. That is for the growth of the host that favours the solute most, with a chemical potential, counted from the element at 0 K, of −1.24 eV for Sn, in equilibrium with solid SnSe₂ from the Materials Project, solid Ag₈SnSe₆ from the Materials Project and solid AgSe₂ (structure by analogy). The heat would be −1.53 eV on Hg, −1.01 eV on Ag, 1.12 eV on Se1, 1.58 eV on Se2 and 1.67 eV on Se3, in the growth that favours each. So those differences needn't be site preferences. The Al prefers the site of Sn to that of Hg by 0.65 eV where the host is grown poorest in Sn or Hg or Ag, and the site of Sn to that of Hg by 0.51 eV where it is poorest in Se. At saturation the heat on Sn is 0.40 eV, with chemical potentials, counted from the elements at 0 K, of −2.59 eV for Al and −1.24 eV for Sn, in equilibrium with solid SnSe₂ from the Materials Project, solid Ag₈SnSe₆ from the Materials Project, solid AgAlSe₂ from the Materials Project and solid AgSe₂ (structure by analogy). That heat depends on how stable solid AgSe₂ really is, for which only a predicted structure was used. The higher the heat at saturation, the less dissolves.", "With the Al on Sn, relaxing moves the nearest atoms: 4 Se by 0.15 Å inwards. The Al stays on the site, and as nearest neighbours has 4 Se at 2.40 Å. By the cell's stress and the host's bulk modulus, each atom of Al would shrink the crystal by 14.6 Å³, or 53% of a mean atom's volume. For the fixed cell's strain, 0.02 eV has been taken off its energy there. This state has no moments, and no run started with one on the solute.", "On Ag the Al would change the volume by −7.2 Å³, and has 4 Se at 2.38 to 2.46 Å.", "With the Al on Se1, a check fails. Of the 24 atoms over 5.1 Å away, it moves 1 by more than the 0.5 Å that is allowed. The largest such move is Ag's 0.60 Å, so the supercell may be too small for it, or the crystal unstable. With the Al on Se2, a check fails. Of the 24 atoms over 5.0 Å away, it moves 1 by more than the 0.5 Å that is allowed. The largest such move is Ag's 0.53 Å, so the supercell may be too small for it, or the crystal unstable. With the Al on Se3, a check fails. Of the 27 atoms over 5.0 Å away, it moves 6 by more than the 0.5 Å that is allowed. The largest such move is Ag's 1.09 Å, so the supercell may be too small for it, or the crystal unstable. That bears only on a much dearer site's figure.", "No site between the atoms was calculated. Each cell was relaxed again after the Al had been pushed 0.3 Å off its place, so that no symmetry could hold it. That gained no more than 0.02 eV. A lower form may still have been missed. Zero-point motion and the entropy of vibrations are left out.", "Only the neutral solute was calculated. The host's bands only touch or overlap slightly, so the real crystal may have a gap, and a charged solute may then cost less."]}, "run_times": {"this_property": ["Choice of a supercell: 2 s on 16 vCPUs (Intel Xeon).", "r²SCAN+rVV10 single point (16 atoms, 360 k-points): 2.1 min on 16 vCPUs (AMD EPYC).", "r²SCAN+rVV10 single point, 17 runs: from 98 s (48 atoms, 18 k-points, spin-polarised) to 9.7 min (48 atoms, 120 k-points, spin-polarised) on 16 vCPUs (AMD EPYC), summing to 60 min.", "r²SCAN+rVV10 relaxation in a fixed cell, 20 runs (48 atoms, 18 k-points): from 84 s (5 steps) to 5.2 min (20 steps) on 16 vCPUs (AMD EPYC), summing to 53 min.", "Together these used 31 vCPU-hours.", "Its runs, timed or not, include those on the perfect crystal, but not any shared ones behind its elements' energies and its competing phases."]}}